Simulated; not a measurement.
{"formula": "TaNb14Al", "space_group": "P4/mmm", "property": "Bader charges", "method": {"name": "r²SCAN, with Bader's analysis of the density", "program": "our DFT code", "known_error": "In our tests on over 100 crystals, our DFT code's and VASP's mean charges of an element differed by 0.01 e in the median, and by about 0.3 e at most, in perchlorates, where our DFT code's match a calculation with all the electrons."}, "notes": ["Sites are numbered by element in the order of the structure's list, and are given only where an element's atoms differ by 0.05 e or more.", "A Bader charge is not an oxidation state: in a salt it's usually smaller, and in an alloy it also counts how the atoms share the space.", "Our own script averages the atoms' charges, and gives any maximum of the density on a bond between two like atoms of a non-metal or metalloid to those atoms.", "Electrons between the atoms, as in an electride, count as an atom's unless the density has a maximum there.", "The values leave out spin–orbit coupling."], "values": {"mean_charges_e": {"Ta": -0.14, "Nb": 0.03, "Al": -0.34}, "charges_of_unlike_sites_e": {"Nb1": -0.07, "Nb2": -0.02, "Nb3": 0.05, "Nb4": 0.04, "Nb5": 0.05}, "mean_basin_volumes_Å3": {"Ta": 18.9, "Nb": 17.9, "Al": 17.1}}, "structure": {"cell": {"a": 6.593, "c": 6.598}, "sites": [["Ta", "1a", 0, 0, 0], ["Nb", "1b", 0, 0, 0.5], ["Nb", "1d", 0.5, 0.5, 0.5], ["Nb", "2e", 0, 0.5, 0.5], ["Nb", "2f", 0, 0.5, 0], ["Nb", "8r", 0.2479, 0.2479, 0.2528], ["Al", "1c", 0.5, 0.5, 0]], "relaxed_in": "r²SCAN", "starting_structure": "a calculated one from the Alexandria database"}, "ground_state": {"method": "r²SCAN", "program": "our DFT code", "energy_above_hull_meV_per_atom": 25, "magnetic_order": "none"}, "run_times": {"this_property": ["Our DFT code, r²SCAN single point with Bader charges (16 atoms, 686 k-points): 35 s on 16 vCPUs (Intel Xeon)."]}}